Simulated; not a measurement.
{"formula": "Ag2CoF5", "space_group": "Pbam", "property": "magnetic moments under pressure", "method": {"name": "r²SCAN+U+rVV10 (U = 2.3 eV on Co), from cells of slightly less and more volume with the shape and atoms relaxed, at 0 K", "program": "dft", "known_error": "In our tests of r²SCAN on three strongly magnetic metals, the net moment's fall with pressure was within 12% of the measured one in two of them, but three times too small in YFe₂, and in 29 crystals whose d ln m/d ln V was 1 or more, another meta-GGA found no magnetic order in half, and typically differed by a factor of two in the rest."}, "notes": ["The remaining notes are on the crystal's structure and ground state.", "r²SCAN+U+rVV10 can choose the wrong magnetic order, or give one to a crystal that really has none."], "caution": "The crystal's structure or ground state is in some doubt; see the notes after the results.", "values": {"log_moment_slope_with_log_volume": 0.0, "hydrostatic_bulk_modulus_GPa": 79.3}, "structure": {"cell": {"a": 6.363, "b": 9.529, "c": 3.18}, "sites": [["Ag", "4g", 0.0279, 0.3287, 0], ["Co", "2b", 0, 0, 0.5], ["F", "2d", 0, 0.5, 0.5], ["F", "4g", 0.1586, 0.0787, 0], ["F", "4h", 0.151, 0.8177, 0.5]], "relaxed_in": "r²SCAN+U+rVV10 (U = 2.3 eV on Co)", "starting_structure": "a calculated one from the Alexandria database"}, "ground_state": {"method": "r²SCAN+U+rVV10", "program": "dft", "energy_above_hull_meV_per_atom": 21, "magnetic_order": "ferromagnetic"}, "notes_on_the_results": {"notes": ["With 2% less and more volume (steps of 0.02 in ln V), and the shape and atoms relaxed, in the same magnetic order, the pressure changes by +1.70 and −1.47 GPa, which is a bulk modulus of 79.3 GPa. Each 1% of volume changes a by 0.67%, b by 0.25% and c by 0.09%.", "The integral of the spin density's size, which is 0.51 μB per atom, changes by −0.01% when squeezed and by +0.01% when stretched, so d ln m/d ln V is 0.00. The net moment doesn't change.", "The remaining notes are on the crystal's structure and ground state.", "The crystal comes out as a metal with its U, which suits insulators: a U favours moments, and an order of charges or orbitals that would open a gap can be missed."]}, "run_times": {"this_property": ["r²SCAN+U+rVV10 relaxation in a fixed cell, 6 runs (16 atoms, 480 k-points, spin-polarised): from 36 s (1 step) to 1.7 min (5 steps) on 16 vCPUs (AMD EPYC), summing to 6.3 min."]}}